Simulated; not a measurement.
{"formula": "Fe3Co2Al3", "space_group": "R3m", "property": "relaxed structure and formation energy", "method": {"name": "r²SCAN", "program": "dft", "known_error": "On magnetic metals in our tests, it missed measured formation enthalpies by 0.08 eV per atom and volumes by 2% on average. Its competing phases and elements may have used one too. Put on one zero, their energies agreed within 0.13 meV per atom in nine of ten, but about one magnetic run in fifty ended in another state."}, "notes": ["A learned potential took the relaxation's first steps, and DFT finished it. No distortion of lower symmetry was looked for, except any that an order of spins or orbitals brings, so the crystal may be unstable against one.", "The hull is built from a list of measured and predicted phases of these elements, in the same method. Most of those were relaxed by a learned potential and then loosely by DFT, which in a few left the potential's cell as it was.", "In our tests the cohesive energies of 22 transition metals missed by 0.4 eV per atom on average, and a compound carries its elements' errors in proportion.", "The states at the Fermi level are averaged over about 0.1 eV.", "A label such as Fe1 counts that element's sites, in the structure's order.", "The formation energy is relative to ferromagnetic bcc Fe, ferromagnetic fcc Co (lower in r²SCAN than its usual form) and fcc Al.", "Our list of phases has no other structure of this formula, so none was compared.", "r²SCAN puts the magnetic metals Cr, Fe and Co too low in energy beside many of their compounds, so one that has been made can seem unstable, most of all where that element is among its competing phases. In our tests, the formation energies of CoSb, Co₂P, Zr₂Co, HfCo₂, FeGe, FeSi and Cr₃Si lay about 0.1 to 0.2 eV per atom above measured ones, but those of Pt's alloys with Cr or Fe (CrPt₃, FePt, FePt₃ and Fe₃Pt) lay about as far below.", "r²SCAN can give a metal moments that are too large, or that the real one lacks, and can choose the wrong order."], "structure": {"cell": {"a": 4.007, "c": 19.933}, "sites": [["Fe", "3a", 0, 0, 0], ["Fe", "3a", 0, 0, 0.1225], ["Fe", "3a", 0, 0, 0.4993], ["Co", "3a", 0, 0, 0.2474], ["Co", "3a", 0, 0, 0.7512], ["Al", "3a", 0, 0, 0.3738], ["Al", "3a", 0, 0, 0.6271], ["Al", "3a", 0, 0, 0.8748]], "relaxed_in": "r²SCAN", "before_relaxation": {"source": "a calculated one from the Alexandria database", "space_group": "R3m", "cell": {"a": 4.02, "c": 19.793}, "sites": [["Fe", "3a", 0, 0, 0], ["Fe", "3a", 0, 0, 0.1228], ["Fe", "3a", 0, 0, 0.497], ["Co", "3a", 0, 0, 0.2473], ["Co", "3a", 0, 0, 0.7483], ["Al", "3a", 0, 0, 0.3735], ["Al", "3a", 0, 0, 0.6233], ["Al", "3a", 0, 0, 0.8724]]}}, "values": {"formation_energy_eV_per_atom": -0.251, "energy_above_hull_meV_per_atom": 112, "cohesive_energy_eV_per_atom": 4.53, "band_gap_eV": 0.0, "states_at_fermi_level_per_eV_per_atom": 0.31, "unenhanced_sommerfeld_coefficient_mJ_per_K2_per_mol_of_atoms": 0.73, "density_g_per_cm3": 6.58, "volume_Å3_per_atom": 11.55, "magnetic_order": "antiferromagnetic", "kind_of_order_is_decided_in_this_method": true, "net_moment_μB_per_formula_unit": 0.0, "dimensions_of_bonding": 3, "is_polar": true, "nearest_neighbours_Å": {"Fe–Co": 2.43, "Co–Al": 2.44, "Fe–Al": 2.44, "Fe–Fe": 2.44}, "neighbours": {"Fe1": "1 Fe at 2.44 Å, 7 Al (3 at 2.44, 3 at 2.45 and 1 at 2.50 Å) and 6 Co (3 at 2.86 and 3 at 2.88 Å)", "Fe2": "4 Co (3 at 2.43 and 1 at 2.49 Å), 4 Fe (1 at 2.44 and 3 at 2.47 Å) and 6 Al (3 at 2.83 and 3 at 2.88 Å)", "Fe3": "5 Al (3 at 2.46, 1 at 2.50 and 1 at 2.55 Å), 3 Fe at 2.47 Å and 6 Co at 2.83 Å", "Co1": "7 Al (3 at 2.44, 3 at 2.49 and 1 at 2.52 Å) and 7 Fe (1 at 2.49, 3 at 2.83 and 3 at 2.88 Å)", "Co2": "9 Fe (3 at 2.43, 3 at 2.83 and 3 at 2.86 Å) and 5 Al (1 at 2.46 and 4 at 2.47 Å)", "Al1": "7 Fe (3 at 2.45, 1 at 2.50 and 3 at 2.83 Å), 4 Co (3 at 2.47 and 1 at 2.52 Å) and 3 Al at 2.81 Å", "Al2": "4 Fe (3 at 2.44 and 1 at 2.55 Å), 4 Co (1 at 2.47 and 3 at 2.49 Å) and 6 Al (3 at 2.81 and 3 at 2.88 Å)", "Al3": "4 Co (3 at 2.44 and 1 at 2.46 Å), 7 Fe (3 at 2.46, 1 at 2.50 and 3 at 2.88 Å) and 3 Al at 2.88 Å"}, "shortest_distances_of_other_pairs_Å": {"Co–Co": 3.99}, "lowest_mixture_of_other_formulas": [{"formula": "CoAl", "space_group": "Pm-3m", "share_of_atoms": 0.5, "formation_energy_eV_per_atom": -0.537, "structure_is_from": "the Materials Project"}, {"formula": "Fe3Al", "space_group": "R-3m", "share_of_atoms": 0.5, "formation_energy_eV_per_atom": -0.188, "structure_is_from": "our own calculations"}], "energy_above_that_mixture_meV_per_atom": 112}, "notes_on_the_results": {"notes": ["Against the structure on which the magnetic orders were first compared, the lowest one's relaxation shifts atoms by up to 0.04 Å."]}, "run_times": {"relaxation_and_ground_state": ["The learned potential PET-OMat, first guess at the structure, which DFT may not use (8 atoms): 12 s on 4 vCPUs (AMD EPYC).", "r²SCAN single point, 26 runs (spin-polarised): from 14 s (8 atoms, 108 k-points) to 8.1 min (16 atoms, 196 k-points, light settings) on 4 vCPUs (AMD EPYC), summing to 83 min.", "r²SCAN single point, 11 runs (16 atoms, 196 k-points, spin-polarised, light settings): 87 s to 4.6 min each on 16 vCPUs (AMD EPYC), summing to 39 min.", "r²SCAN relaxation, with its SCF unconverged (8 atoms, 500 k-points, spin-polarised, 2 steps): 14 s on one H100 GPU.", "r²SCAN relaxation (8 atoms, 500 k-points, spin-polarised, 8 steps): 71 s on one H100 GPU.", "r²SCAN relaxation (8 atoms, 392 k-points, spin-polarised, 10 steps): 2.6 min on 16 vCPUs (AMD EPYC).", "r²SCAN single point, 8 runs: from 11 s (8 atoms, 392 k-points, light settings) to 64 s (8 atoms, 864 k-points, spin-polarised) on 4 vCPUs, summing to 3.3 min.", "r²SCAN single point, 6 runs (16 atoms, spin-polarised): from 17 s (196 k-points, light settings) to 22 s (432 k-points) on 16 vCPUs (AMD EPYC), summing to 2.0 min.", "r²SCAN relaxation, 2 runs (16 atoms, spin-polarised, 6 steps): 23 s (256 k-points) and 37 s (224 k-points) on 16 vCPUs (AMD EPYC).", "r²SCAN single point with band energies (16 atoms, 432 k-points, bands at 111 k-points, spin-polarised): 48 s on 16 vCPUs (AMD EPYC).", "Together these used 18 vCPU-hours and 85 s of an H100."]}}